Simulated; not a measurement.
{"formula": "La6Sn2ON", "space_group": "Fm-3m", "property": "Bader charges", "method": {"name": "r²SCAN+rVV10, with Bader's analysis of the density", "program": "our DFT code", "known_error": "In our tests on over 100 crystals, our DFT code's and VASP's mean charges of an element differed by 0.01 e in the median, and by about 0.3 e at most, in perchlorates, where our DFT code's match a calculation with all the electrons."}, "notes": ["A Bader charge is not an oxidation state: in a salt it's usually smaller, and in an alloy it also counts how the atoms share the space.", "Our own script averages the atoms' charges, and gives any maximum of the density on a bond between two like atoms of a non-metal or metalloid to those atoms.", "Electrons between the atoms, as in an electride, count as an atom's unless the density has a maximum there.", "The values leave out spin–orbit coupling."], "values": {"mean_charges_e": {"La": 1.21, "Sn": -1.95, "O": -1.48, "N": -1.86}, "mean_basin_volumes_Å3": {"La": 24.5, "Sn": 42.9, "O": 12.6, "N": 14.0}}, "structure": {"cell": {"a": 10.123}, "sites": [["La", "24e", 0.2518, 0, 0], ["Sn", "8c", 0.25, 0.25, 0.25], ["O", "4a", 0, 0, 0], ["N", "4b", 0.5, 0.5, 0.5]], "relaxed_in": "r²SCAN+rVV10", "starting_structure": "a calculated one from the Open Quantum Materials Database"}, "ground_state": {"method": "r²SCAN+rVV10", "program": "our DFT code", "energy_above_hull_meV_per_atom": 0, "magnetic_order": "none"}, "run_times": {"this_property": ["Our DFT code, r²SCAN+rVV10 single point with Bader charges (10 atoms, 7×7×7 k-mesh): 20 s on 4 vCPUs (AMD EPYC)."]}}